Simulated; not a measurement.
{"formula": "TlPuO4", "space_group": "P2_1/c", "property": "effective masses", "method": {"name": "r²SCAN without spin–orbit coupling or phonons, as the bare bands' conductivity masses, averaged over each edge's carriers at 300 K", "program": "The DFT code and BoltzTraP2 26.3.1"}, "notes": ["A carrier's mass is the harmonic mean over directions.", "The distance to the next band is the least at one k-point, among the states within 0.1 eV of the edge.", "The moments are held in their order, which a real crystal may have lost at 300 K. Another order, even of nearly the same energy, can halve or double a heavy mass.", "In reality an actinide's 5f bands are much changed by spin–orbit coupling and by correlation, which are left out, so the figures for any edge that is made of them are only a rough guide.", "Coordinates of k are in the reciprocal axes of the conventional cell.", "The remaining notes are on the crystal's structure and ground state.", "A partly filled 5f shell has several states in r²SCAN, and a calculation can end in one that is up to 0.1 eV per atom above the lowest, with another gap and another ranking of the magnetic orders.", "r²SCAN puts the filled 5f levels of plutonium too high and the empty ones too low, so the real gap may be much wider than r²SCAN's, as it was by 1.5 to 2 eV in our tests of three dioxides.", "With spin–orbit coupling a gap in r²SCAN is usually too narrow, so it needn't be nearer the real one than the gap without.", "r²SCAN can choose the wrong magnetic order, or give one to a crystal that really has none."], "caution": "Some of these results are doubtful; see the notes after them.", "structure": {"cell": {"a": 6.221, "b": 5.86, "c": 5.532, "beta": 93.56}, "sites": [["Tl", "2a", 0, 0, 0], ["Pu", "2d", 0.5, 0, 0.5], ["O", "4e", 0.2232, 0.0936, 0.5206], ["O", "4e", 0.4135, 0.669, 0.7117]], "relaxed_in": "r²SCAN", "starting_structure": "a calculated one from the Alexandria database"}, "values": {"electron_mass_mₑ": 4.5, "electron_masses_by_direction_mₑ": {"at 17° from the normal to the ab plane": 2.8, "along b": 4.1, "at 17° from a": 16}, "electron_density_of_states_mass_mₑ": 5.0, "effective_density_of_conduction_states_at_300_K_per_cm3": 2.8e+20, "conduction_bottom_at": "Γ", "distance_to_the_next_conduction_band_of_its_spin_eV": 0.08, "hole_mass_mₑ": 3.7, "hole_masses_by_direction_mₑ": {"along a": 2.2, "along b": 4.5, "normal to the ab plane": 8.1}, "hole_density_of_states_mass_mₑ": 4.7, "effective_density_of_valence_states_at_300_K_per_cm3": 2.6e+20, "valence_top_at": "zone-boundary point k = (0, 0.5, 0)", "distance_to_the_next_valence_band_of_its_spin_eV": 0.06}, "ground_state": {"method": "r²SCAN", "program": "dft", "energy_above_hull_meV_per_atom": 96, "magnetic_order": "antiferromagnetic"}, "notes_on_the_results": {"notes": ["The gap of these bands, 1.71 eV, is well under HSE06's, 2.93, so their edges may be other states than the real ones, or have other shapes.", "The remaining notes are on the crystal's structure and ground state.", "The ground state's moments on plutonium are the spins alone, without the orbital moments that spin–orbit coupling brings. The real moments on plutonium, and their order, may be quite different, or they may vanish."], "on_the_method": {"known_error": "We have no test on magnets or on bands as narrow as its electrons' and holes', whose masses depend strongly on the functional, and whose real carriers often hop as small polarons."}}, "run_times": {"this_property": ["r²SCAN single point with band energies, 5 runs (12 atoms, 200 k-points, spin-polarised): from 36 s (bands at 267 k-points) to 91 s (bands at 320 k-points) on 16 vCPUs, summing to 5.3 min.", "BoltzTraP2, band interpolation and Boltzmann transport (12 atoms, 16 bands, 655 irreducible k-points): 13 s on 4 vCPUs (Intel Xeon).", "Together these used 86 vCPU-minutes."]}}